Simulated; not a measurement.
{"formula": "Eu5In2Sb6", "space_group": "Pbam", "property": "orbital make-up of the electronic states", "method": {"name": "r²SCAN+rVV10, with Löwdin's projections of the states", "program": "our DFT code", "known_error": "In our tests on 61 crystals, our DFT code and VASP agreed within 0.05 eV on a centre and 1 point on a share nine times in ten, but another choice of orbitals often changes a share by 10 to 60% of itself, and typically moves a centre by 0.1 eV, or by 0.3 for an early metal's d and 0.7 for a metal's p."}, "notes": ["Our DFT code projects the states on free atoms' orbitals, made orthogonal by Löwdin's method, and our own script averages over energy, so counts and shares are approximate.", "A shell's centre is the mean energy of the middle 80% of its filled states, over all its element's atoms, and its marks are the means around their 10% and 90% points. Its count includes its share of the bonds, so a formally empty shell has one too.", "Energies are from the Fermi level, and states are counted down to −12 eV, or −17 for Eu 5d, In 5s, In 5p, Sb 5s and Sb 5p. A shell may have gaps between its marks, so its centre is a mean and needn't be a level. Weight in a distant band can pull a mark far out, and the centre too.", "Densities of states are of both spins, and are converged to about 5%, except beside narrow peaks and in dips. Those at the Fermi level are averaged over about 0.1 eV, so beside a steep edge they take in its tail.", "The rest of the states lies in shells that aren't named, such as most elements' outer s, or in no orbital, as between the atoms. Most metals' empty p shells aren't projected on, so their neighbours' counts and shares take in part of that weight.", "The d shell of Eu is wide enough to take in part of the neighbours' states, so its weight in the filled states and at the Fermi level can be too high.", "These states are calculated without spin–orbit coupling, which would split Eu 4f, In 5p and Sb 5p.", "The remaining notes are on the crystal's structure and ground state.", "r²SCAN can make the volume of a compound of divalent Eu 5% too small."], "caution": "The crystal's structure or ground state is in some doubt; see the notes after the results.", "structure": {"cell": {"a": 12.256, "b": 14.623, "c": 4.574}, "sites": [["Eu", "2a", 0, 0, 0], ["Eu", "4g", 0.0846, 0.2484, 0], ["Eu", "4g", 0.1683, 0.5196, 0], ["In", "4h", 0.1679, 0.7168, 0.5], ["Sb", "4g", 0.1685, 0.8314, 0], ["Sb", "4h", 0.0287, 0.4006, 0.5], ["Sb", "4h", 0.1525, 0.0923, 0.5]], "relaxed_in": "r²SCAN+rVV10", "starting_structure": "a measured one from the Crystallography Open Database"}, "values": {"filled_shells": {"Eu 5d": {"electrons_per_atom": 1.5, "centre_eV": null, "lower_mark_eV": null, "upper_mark_eV": -1.0}, "Eu 4f": {"electrons_per_atom": 6.9, "centre_eV": -0.36, "lower_mark_eV": -0.5, "upper_mark_eV": -0.2}, "In 5s": {"electrons_per_atom": 1.1, "centre_eV": -6.6, "lower_mark_eV": -10.3, "upper_mark_eV": -4.3}, "In 5p": {"electrons_per_atom": 1.9, "centre_eV": null, "lower_mark_eV": null, "upper_mark_eV": -1.8}, "Sb 5s": {"electrons_per_atom": 1.5, "centre_eV": -9.43, "lower_mark_eV": -10.6, "upper_mark_eV": -6.6}, "Sb 5p": {"electrons_per_atom": 3.6, "centre_eV": -2.49, "lower_mark_eV": -4.6, "upper_mark_eV": -1.3}}, "states_at_the_fermi_level_per_eV_per_atom": 0.24, "mean_states_per_eV_per_atom_in_ranges_from_the_fermi_level": {"−1.5 to 0 eV": 1.99, "−0.3 to 0 eV": 2.47, "0 to 0.3 eV": 0.34, "0 to 1.5 eV": 0.46}, "shares_at_the_fermi_level_percent": {"Eu 4f": 57, "Sb 5p": 19, "Eu 5d": 18, "In 5p": 2, "Sb 5s": 2, "In 5s": 1, "the rest": 2}, "states_at_the_fermi_level_per_eV_per_atom_of_its_element": {"Eu 5d": 0.11, "Eu 4f": 0.35, "In 5s": 0.019, "In 5p": 0.037, "Sb 5s": 0.009, "Sb 5p": 0.096}}, "ground_state": {"method": "r²SCAN+rVV10", "program": "our DFT code", "energy_above_hull_meV_per_atom": 0, "magnetic_order": "ferromagnetic", "kind_of_order_is_decided_in_this_method": false}, "notes_on_the_results": {"notes": ["Part of Eu 5d lies far down, among the s bands, which pull its lower mark down to −9.4 eV, and can pull its centre too, which comes out at −3.33 eV, so neither is given as a value.", "Part of In 5p lies far down, among the s bands, which pull its lower mark down to −9.5 eV, and can pull its centre too, which comes out at −4.13 eV, so neither is given as a value.", "Within 1.5 eV of the Fermi level the density of states, per eV and atom and averaged over about 0.1 eV, is highest (9.36) at −0.35 eV. It stays above half of that from −0.47 to −0.23 eV. Within 1.5 eV of the Fermi level it is lowest (0.13) at −0.85 eV.", "The remaining notes are on the crystal's structure and ground state.", "The magnetic order is undecided, since the lowest states are too close to rank with confidence.", "r²SCAN puts europium's filled 4f states too high, which often closes a gap, and then makes its magnetic order unreliable. In that functional the crystal's electrons nearly fill whole bands, so the real one may well be a semiconductor.", "Spin–orbit coupling takes the ground state's density of states at the Fermi level from 0.24 to 0.62 per eV per atom. So large a change may come from a sharp peak, and is then unreliable.", "r²SCAN+rVV10 can choose the wrong magnetic order in a metal."]}, "run_times": {"this_property": ["Our DFT code, r²SCAN+rVV10 single point with density of states (26 atoms, 72 k-points, 420-point k-mesh for the density of states, spin-polarised): 7.1 min on 16 vCPUs (AMD EPYC)."]}}